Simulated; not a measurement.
{"step": "CH2* → CH* + H*", "face": "NiSi₂(111)", "about": "Part of a network of reactions for the thermal atomic layer deposition of NiSi2 on itself. The slab was cut from the crystal at rev-vdW-DF2's lattice (a = 5.437 Å), and is 10.9 Å thick, with its lowest 50% of atoms held and Si outermost. In rev-vdW-DF2 it had the lowest surface energy of 18 endings of 9 low-index faces that aren't polar, each in its smallest cell, at chemical potentials midway between those of the film's equilibria with its two neighbouring solids. In rev-vdW-DF2's tests of this slab with Cl, CO and an adatom, a finer k-mesh than the energies' moved an energy of adsorption by up to 0.02 eV (2.5%), a wider cell (where the site was the same) by 0.009 eV (1.1%), and more held layers by 0.01 eV (1.2%), where the percentages are of those energies' mean size.", "method": "Plane-wave PAW DFT in our DFT code. rev-vdW-DF2 made the structures and vibrations, from starts that learned potentials proposed, and r²SCAN+rVV10, optB88-vdW and RPBE are single points on those structures. optB88-vdW is close kin to rev-vdW-DF2, so their agreement shows little, and RPBE has no dispersion, so it binds large fragments too weakly. A star marks what is adsorbed. Each fragment is alone in its cell on a clean face, where a film that grows is crowded and rough. Energies are electronic, with no zero-point energy unless they say so. The slab is Ni36Si72, with its lowest 54 atoms held, in a cell of 1.15 nm² by 25 Å, with a dipole correction. Its k-mesh is 2×2 shifted for structures and 3×3 shifted for energies, which are extrapolated from a Gaussian smearing of 0.2 eV. Each energy had a search for lower electronic states. rev-vdW-DF2's also tested for a magnet, and the other methods have spin only where it found one. Wavenumbers are with the slab held still, so by the reduced mass the stretch of a bond to one of its atoms is too low, by up to about half where that atom is much the lighter. Reactants and products are each at their lowest found, and apart, from runs that aren't among those timed here. Atoms count as bonded within 1.22 times the sum of their covalent radii plus 0.1 Å, and hollows of different stacking aren't told apart.", "search": "The learned potential PET-MAD began 18 scans and 40 guesses with the bonds half made, and refined the lowest, which it also tried at 24 other places. Another learned potential climbed from 32 copies of the lowest tops. DFT tried 3 of the lowest paths, and a lower one may exist. Moves between sites and conformers are taken to be faster than the step. One calculator jumped between all these structures, which is the likely cause of any warning on its trajectory's energy.", "known_errors": ["Against 15 barriers of small molecules on Ru, Rh, Ir and NiAl, derived from measurements (three are those of functionals that match molecular beams, one of them RPBE), the mean absolute error was 0.41 eV (46% of the mean size) in rev-vdW-DF2, 0.50 (55%) in r²SCAN+rVV10, 0.35 (39%) in optB88-vdW and 0.16 (18%) in RPBE. On average rev-vdW-DF2 put the 7 from the gas 0.56 eV (77%) too low, the 5 splittings on the surface 0.29 eV (31%) too low and the 3 recombinations 0.28 eV (22%) too high. In rev-vdW-DF2, 29 differences between them of over 0.2 eV (0.87 on average) were 58% off, and 86% had the right sign. So rev-vdW-DF2 missed our pass mark (0.2 eV and 25%, with differences under 50% off and 85% right in sign). RPBE met it. Trends between faces are barely tested. No measured case had a halogen, a precursor or a large ligand, or was on Mo or a silicide.", "A random 162 steps were searched again on PET-MAD alone, about three times as hard and from another seed. In rev-vdW-DF2 its top was over 0.1 eV lower (about 14% of a typical barrier) in 24, and that much higher in 11. Only 10 of the lower ones were converged saddles that lead to the products, and those were at most 0.5 eV lower.", "As a test of the program alone, VASP made r²SCAN+rVV10 single points on the same structures for 1099 steps of smaller fragments without spin. Its barriers differed from our DFT code's by a mean 0.004 eV (0.6% of their mean size), and by at most 0.03."], "outcome": "The top is a saddle that was converged on DFT's forces, with a negative curvature along its mode. DFT relaxations from its two sides gave the structures before and after it. Those could stop at 0.05 eV/Å, so either may be a shelf and no true minimum.", "top_above_the_reactants_eV": {"rev-vdW-DF2": 1.53, "r²SCAN+rVV10": 1.66, "optB88-vdW": 1.55, "RPBE": 1.54, "range": "0.13 eV, 8% of their mean size (0.13 eV without RPBE)"}, "reaction_energy_eV": {"rev-vdW-DF2": 0.52, "r²SCAN+rVV10": 0.57, "optB88-vdW": 0.45, "RPBE": 0.48, "range": "0.12 eV, 24% of their mean size (0.12 eV without RPBE)", "signs": "agree"}, "rates": {"about": "By transition-state theory, at kT/h over the highest in free energy of the top and the two sides, with no tunnelling, diffusion or count of equivalent paths. Where two fragments meet, a constant is per site, and is to be multiplied by both coverages. The adsorbate's atoms vibrate harmonically on a rigid slab, with imaginary modes and those under 50 cm⁻¹ raised to that, which understates the entropy of what is loosely bound.", "°C": [200, 300, 400], "forward": {"rev-vdW-DF2_zero_point_change_to_the_top_eV": -0.18, "rev-vdW-DF2_prefactor_over_the_top_at_300_°C_per_s": "5.3e+12", "log10_rate_constant_per_s": {"rev-vdW-DF2": [-1.7, 0.9, 2.7], "r²SCAN+rVV10": [-3.1, -0.3, 1.7], "optB88-vdW": [-1.9, 0.7, 2.6], "RPBE": [-1.8, 0.7, 2.6], "range": [1.4, 1.2, 1.0], "range_without_RPBE": [1.4, 1.2, 1.0]}}, "backward": {"rev-vdW-DF2_zero_point_change_to_the_top_eV": -0.08, "rev-vdW-DF2_prefactor_over_the_top_at_300_°C_per_s": "8.7e+12", "log10_rate_constant_per_s": {"rev-vdW-DF2": [3.0, 4.8, 6.0], "r²SCAN+rVV10": [2.2, 4.1, 5.5], "optB88-vdW": [2.1, 4.0, 5.4], "RPBE": [2.5, 4.4, 5.7], "range": [0.9, 0.8, 0.6], "range_without_RPBE": [0.9, 0.8, 0.6]}}}, "in_rev-vdW-DF2": {"apart": {"CH2*": "C to 1 Ni and 1 Si", "CH*": "C to 1 Ni and 2 Si", "H*": "H to 1 Si"}, "along_the_path": {"before": {"eV_against_the_top_on_the_structures_mesh": -1.26, "parting_C1–H2_Å": 1.09, "bonded": "C to 1 Ni and 2 Si"}, "top": {"eV_against_the_top_on_the_structures_mesh": 0.0, "parting_C1–H2_Å": 1.63, "bonded": "C to 1 Ni and 2 Si; H to 1 Ni and 1 Si"}, "after": {"eV_against_the_top_on_the_structures_mesh": -1.1, "parting_C1–H2_Å": 3.0, "bonded": "C to 1 Ni and 2 Si; H to 1 Si"}}, "at_the_top": {"bonds_to_the_slab_Å": {"C1–Si(s)": [1.94, 1.94], "C1–Ni(s)": [2.1], "H2–Si(s)": [1.69], "H2–Ni(s)": [1.78]}, "own_bonds_Å": {"C1–H3": 1.1}, "bader_charge_e": -1.57, "bader_charges_e": {"C1": -1.41, "H2": -0.24, "H3": 0.07}, "work_function_eV": {"clean": 4.74, "with_it": 4.63}, "d_band_centre_of_the_bonded_atoms_when_clean_eV": -2.67, "largest_move_of_a_slab_atom_Å": 0.34, "wavenumbers_cm-1": "795i 352 476 519 645 685 856 1230 2988", "structure_Å": "C1 0.00 0.00 1.07; H2 1.39 -0.80 0.75; H3 0.39 -0.23 2.07; Ni(s) 0.73 -0.42 -0.86; Si(s) 0.43 1.69 0.21; Si(s) -1.25 -1.21 0.21; Si(s) 2.70 -1.56 0.01"}}, "run_times": ["a search for a fragment's poses with the learned potential PET-MAD (111 atoms): 145 s on 16 vCPUs (AMD EPYC).", "a search for a step's saddles with the learned potential PET-MAD (111 atoms): 1,087 s on 16 vCPUs (AMD EPYC).", "rev-vdW-DF2 search for a saddle and its ends in our DFT code, with the learned potential PET-MAD choosing the steps (111 atoms): 869 s on 16 vCPUs (AMD EPYC).", "rev-vdW-DF2 relaxation of a slab in our DFT code (108 atoms): 33 s on 16 vCPUs (AMD EPYC).", "rev-vdW-DF2 single point on a slab in our DFT code, with a search for lower electronic states, 3 runs (108 to 111 atoms): 17 to 292 s each on 16 vCPUs (AMD EPYC).", "r²SCAN+rVV10 single point on a slab in our DFT code, with a search for lower electronic states, 2 runs (108 to 111 atoms): 141 to 192 s each on 16 vCPUs (AMD EPYC).", "optB88-vdW single point on a slab in our DFT code, with a search for lower electronic states, 2 runs (108 to 111 atoms): 29 to 54 s each on 16 vCPUs (AMD EPYC).", "RPBE single point on a slab in our DFT code, with a search for lower electronic states, 2 runs (108 to 111 atoms): 36 s each on 16 vCPUs (AMD EPYC).", "searches for saddles and their ends with a learned potential, and not DFT (111 atoms): 19 s on one shared H100.", "rev-vdW-DF2 force constants of an adsorbate by finite differences in our DFT code (111 atoms): 330 s on 16 vCPUs (AMD EPYC)."]}